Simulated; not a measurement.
{"formula": "K3AgNi2Cl9", "space_group": "P-3m1", "property": "magnetic ground state among collinear orders", "method": {"name": "r²SCAN+U (U = 2.4 eV on Ni)", "program": "dft", "known_error": "On oxides and halides with a U in our tests, it told rightly whether a magnet has a net moment or is an antiferromagnet in 158 of 184, missed measured ordered moments by 0.3 μB on average, and gave an order to 10 of 11 that really have none. Its competing phases and elements may have used any of our builds. Put on one zero, their energies agreed within 0.13 meV per atom in nine of ten, but about one magnetic run in fifty ended in another state."}, "notes": ["The moments are spins alone, and a site's is that within a sphere whose radius is about 0.4 of its atom's shortest bond.", "A label such as Cl2 counts that element's sites, in the structure's order."], "caution": "Some of these results are doubtful; see the notes after them.", "structure": {"cell": {"a": 6.927, "c": 8.536}, "sites": [["K", "1a", 0, 0, 0], ["K", "2d", "1/3", "2/3", 0.3294], ["Ag", "1b", 0, 0, 0.5], ["Ni", "2d", "1/3", "2/3", 0.8384], ["Cl", "3e", 0.5, 0, 0], ["Cl", "6i", 0.1733, 0.8267, 0.6754]], "relaxed_in": "r²SCAN+U (U = 2.4 eV on Ni)", "starting_structure": "a calculated one from the Alexandria database"}, "values": {"magnetic_order": "antiferromagnetic", "kind_of_order_is_decided_in_this_method": false, "net_moment_μB_per_formula_unit": 0.0, "site_moments_μB": {"Ag": [0.26, -0.26], "Ni": [1.59, -1.59], "Cl2": [0.04, -0.04]}, "list_of_orders": [{"order": "the ground state's order (spins opposed in all of the Ni–Ni pairs at 4.88 Å and none at 7.00 Å)", "energy_meV_per_magnetic_atom": -33}, {"order": "parallel spins", "energy_meV_per_magnetic_atom": 0}, {"order": "spins opposed in 2/3 of the Ni–Ni pairs at 4.88 Å and 2/3 at 7.00 Å", "energy_meV_per_magnetic_atom": 27}, {"order": "spins opposed in 1/3 of the Ni–Ni pairs at 4.88 Å and 2/3 at 7.00 Å", "energy_meV_per_magnetic_atom": 46}]}, "ground_state": {"method": "r²SCAN+U", "program": "dft", "energy_above_hull_meV_per_atom": 48}, "notes_on_the_results": {"notes": ["By their coarse meshes of k-points, the list's energies can be several meV off.", "The magnetic order is undecided, since a last start reached a state below the one that is given, and no other orders were tried there. Spins are opposed in all of the Ni–Ni pairs at 4.86 Å and in none at 6.93 Å. The spins form (001) layers 2.8 to 5.8 Å apart, two up and two down. The pairs that Cl bridges at over 140° are Ni–Cl–Ni at 4.86 Å (180°), all opposed; and Ag–Cl–Ni at 4.93 Å (180°), all opposed.", "This is the lowest state, but for one that is told of below, found from 13 collinear starts. The list's distances and energies, per Ni, are from rougher runs with fewer k-points, on the structure relaxed from parallel spins. With the two compared states relaxed and with the full k-points, this state lies 36 meV per Ni below parallel spins. The list leaves out further states, from +87 up.", "Relaxed from bonds that are long and short in turn from ion to ion, which the starting structure's symmetry forbids, the crystal reaches a state with opposed spins that lies 62 meV per Ni below the state that is given, with a gap of about 0.3 eV. That shifts atoms by up to 0.54 Å, and the gain includes any tilts or other moves that come with it. So it would distort, and the values are the undistorted crystal's.", "The electrons with a U may settle in several states, and this is the lowest that a search found in this cell.", "The ground state's Fermi level lies about 0.2 eV below a gap of about 1.8 eV, with 2 holes between them for every 30 atoms.", "The crystal comes out as a metal with its U, which suits insulators: a U favours moments, and an order of charges or orbitals that would open a gap can be missed."]}}